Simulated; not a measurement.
{"formula": "Ba2MgSi2O7", "space_group": "P-42_1m", "property": "point defect", "of": {"defect": "Al on Mg's site"}, "method": {"name": "r²SCAN supercell at one k-point, searched from several starting structures in PBEsol, corrected for its size, and set against HSE06's band edges", "program": "VASP 6.6.1, with our DFT code for the band edges and the permittivity, and pydefect 0.10.1 for the correction", "known_error": "Twenty donors' levels were 0.15 eV from measured ones on average, but the seven deeper than 0.1 eV were 0.4 off and the worst 1.4; formation energies were 0.5 eV off for Schottky and Frenkel pairs, nearly all in halides, and a like calculation of neutral oxygen vacancies was 0.8 eV off."}, "notes": ["Charges from +1 to −1 were calculated, in a supercell of 48 atoms whose images lie 9.8 Å apart. There, at one mean-value k-point, away from Γ, VASP relaxed ten defect structures with PBEsol, and then, with r²SCAN, the best at each charge that the defect held. A relaxation stops, often at its first step in the second functional, once it is predicted to gain under 4 meV more in the first or 8 meV in the second, and that gain is counted. One that runs out of steps may have up to 50 meV left. The size correction (after Kumagai and Oba) uses a static permittivity of 7.4 to 8.0 by axis.", "The remaining notes are on the crystal's structure and ground state.", "The gap in r²SCAN is typically 20 to 30% too narrow, by our tests."], "structure": {"cell": {"a": 8.214, "c": 5.424}, "sites": [["Ba", "4e", 0.1648, 0.6648, 0.4899], ["Mg", "2a", 0, 0, 0], ["Si", "4e", 0.3629, 0.8629, 0.0448], ["O", "2c", 0, 0.5, 0.8616], ["O", "4e", 0.3593, 0.8593, 0.7487], ["O", "8f", 0.0778, 0.1944, 0.8226]], "relaxed_in": "r²SCAN", "starting_structure": "a calculated one from the Materials Project"}, "values": {"host_band_gap_eV": 6.27, "stable_charges": [1, 0, -1], "transition_levels": [{"charges": "+1/0", "above_valence_band_eV": 5.85, "below_conduction_band_eV": 0.42}, {"charges": "0/-1", "above_valence_band_eV": 5.98, "below_conduction_band_eV": 0.29}], "formation_energy_with_fermi_level_at_valence_band_top_eV": {"+1": -4.22, "0": 1.63, "-1": 7.61}, "formation_energy_with_fermi_level_in_mid_gap_eV": -1.09, "growth_for_these_energies": {"favours_the_defect": "most", "chemical_potentials_from_elements_at_0_K_eV": {"Al": -1.22, "Mg": -1.43}, "in_equilibrium_with": ["elemental Si", "solid Ba₂SiO₄ from the Materials Project", "solid BaAl₂Si₂O₈ from the Materials Project"]}, "unpaired_electrons": {"+1": 0, "0": 1, "-1": 0}, "capture_of_a_carrier": {"charge_before": 0, "captures": "hole", "zero_phonon_line_eV": 5.85, "relaxation_energy_eV": 1.54, "mean_phonon_energy_meV": 52, "huang_rhys_factor": 29.6, "classical_barrier_to_nonradiative_capture_eV": 3.03, "emission_peak_if_radiative_eV": 4.32, "emission_width_at_300_K_eV": 0.76}}, "ground_state": {"method": "r²SCAN", "program": "our DFT code", "energy_above_hull_meV_per_atom": 0, "magnetic_order": "none"}, "notes_on_the_results": {"notes": ["Aligned by the mean electrostatic potential, HSE06's valence-band top lies 0.81 eV below r²SCAN's, and its conduction-band bottom 0.29 eV above r²SCAN's, whose gap is 5.17 eV with the supercell's settings. Unless it is said below, a deep level stays put while those edges move, so its depth changes by that edge's shift.", "At a charge of +1, it has 4 O at 1.79 Å, where Mg had 4 O at 1.97 Å. At a charge of 0, with one unpaired electron and 69% of the atoms' spin on one Al, two O and four Ba, it has 4 O at 1.80 to 1.84 Å, where Mg had 4 O at 1.97 Å. At a charge of −1, it has 4 O at 1.86 to 1.96 Å, where Mg had 4 O at 1.97 Å, and lies 0.5 Å off the site.", "At a charge of 0 the defect can capture a hole from the valence-band top, which frees 5.85 eV. The atoms then move, by 4.3 amu^½ Å in mass-weighted distance, and give 1.54 eV to phonons, so the emission peaks at 4.32 eV. Of that relaxation, 0.46 eV is the correction for the cell's size, mostly for the ions' polarisation beyond it. The motion and its forces are only those within the cell. By the forces that set off that motion, the phonons' mean energy is 52 meV, and so the Huang–Rhys factor is 30. That makes the band 0.66 eV wide at half its height in the cold, and 0.76 eV at 300 K. The two states' parabolas cross 3.0 eV up, which is the classical barrier to capture without light. Any error in HSE06's gap passes into these energies. Stiff modes rule the phonons' mean energy, so the Huang–Rhys factor is a lower bound. The hole is taken from its band's edge, though by this method it first traps itself in this crystal, by 0.83 eV, which would lower the zero-phonon line by as much. In our tests in GaN, this method's emission peaks were 0.15 to 0.9 eV too low.", "O₂ is taken as no richer than at 1000 K and 1 bar, and all else is at 0 K. With the Fermi level less than 4.22 eV above the valence-band top its energy is below zero, so it would form until it had pushed the Fermi level back.", "The level (0/−1) lies inside r²SCAN's own conduction band, and would leave the gap if it moved with that edge to HSE06's. The charge 0 is stable by only 0.07 eV, which is within this method's error, so it may not be stable at all. Only the nearest neighbours are listed, so longer bonds may be left out. HSE06 often makes so wide a gap too narrow, by a few tenths of an eV or, in the widest, by over 2 eV, so levels may lie further from one edge or both than is given, and one just inside the true gap may be missed. The edges' error also passes into the formation energies of charged states, and of those with a shallow or localised carrier."]}, "run_times": {"this_property": ["Our DFT code, r²SCAN single point (24 atoms, 24 k-points): 11 s on 4 vCPUs (AMD EPYC).", "Our DFT code, HSE06 single point with band energies (24 atoms, 16 k-points, bands at 1 k-point): 58 s on 16 vCPUs (AMD EPYC).", "Our DFT code, r²SCAN single point with band energies (24 atoms, 54 k-points, bands at 4 k-points): 17 s on 4 vCPUs (AMD EPYC).", "Our DFT code, r²SCAN DFPT Γ-point phonons, permittivity and Born charges with their ground state (24 atoms, 24 k-points, further k-points of its own for the field's response): 50 s on 16 vCPUs (AMD EPYC).", "pydefect, finite-size charge corrections, 11 runs: 2 s each on 4 vCPUs (AMD EPYC), summing to 22 s.", "Its runs, timed or not, include those on the perfect crystal, and any on an element, but not those behind its hull of competing phases."]}}